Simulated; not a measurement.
{"formula": "Y4AsTe2Se", "space_group": "P2/m", "property": "electric field gradients and quadrupole couplings", "method": {"name": "r²SCAN+rVV10", "program": "dft", "known_error": "In our tests on 74 crystals, 83 quadrupole couplings of various elements lay typically 10% from the measured ones, and within 25% four times in five, though small ones can be far off."}, "notes": ["The gradients are for atoms at rest. Vzz is the tensor's principal value of largest size. A coupling is the size of eQVzz/h, for the isotope's tabulated quadrupole moment Q (Stone, IAEA, INDC(NDS)-0833, 2021). A site's number counts its element's sites in the structure's order.", "Spin–orbit coupling is left out, which can move the gradients at and beside Te. In our tests it moved some heavy elements' by next to nothing, and Bi's in Bi₂Se₃ by over half."], "caution": "Some of these results are doubtful; see the notes after them.", "values": {"sites": {"Y1": {"Vzz_1e21_V_per_m2": -2.53, "asymmetry": 0.06}, "Y2": {"Vzz_1e21_V_per_m2": 2.41, "asymmetry": 0.19}, "As": {"Vzz_1e21_V_per_m2": -0.43, "asymmetry": 0.91, "Vzz_axis": "along b", "isotope": "75As", "quadrupole_coupling_size_MHz": 3.2, "highest_NQR_line_MHz": 1.81}, "Te1": {"Vzz_1e21_V_per_m2": 4.03, "asymmetry": 0.2}, "Te2": {"Vzz_1e21_V_per_m2": 4.64, "asymmetry": 0.06}, "Se": {"Vzz_1e21_V_per_m2": 0.87, "asymmetry": 0.27}}}, "structure": {"cell": {"a": 7.226, "b": 4.181, "c": 7.419, "beta": 109.01}, "sites": [["Y", "2m", 0.255, 0, 0.7829], ["Y", "2n", 0.2332, 0.5, 0.216], ["As", "1a", 0, 0, 0], ["Te", "1f", 0, 0.5, 0.5], ["Te", "1g", 0.5, 0, 0.5], ["Se", "1e", 0.5, 0.5, 0]], "relaxed_in": "r²SCAN+rVV10", "starting_structure": "a calculated one from the Alexandria database"}, "ground_state": {"method": "r²SCAN+rVV10", "program": "dft", "energy_above_hull_meV_per_atom": 18, "magnetic_order": "none"}, "notes_on_the_results": {"notes": ["At As, a coarser mesh of k-points changes the gradient by 8%.", "By Löwdin's projections, As's p orbital along the axis of Vzz holds 1.34 electrons, and the two across it 1.35 each on average. These counts move charge from anions to cations, so they compare only between sites with like neighbours, and to about 0.03 electron. In our tests an imbalance of under 0.2 electron followed the gradient poorly.", "At Y1, Y2, Te1, Te2 and Se, a coarser mesh of k-points may change the gradient by up to a quarter, or by 0.04 × 10²¹ V/m² where it is small.", "Where the asymmetry is near 1, Vzz's sign and axis say little."]}, "run_times": {"this_property": ["r²SCAN+rVV10 single point with electric field gradients, 2 runs (8 atoms): 20 s (936 k-points) and 34 s (1,936 k-points) on 16 vCPUs (AMD EPYC).", "r²SCAN+rVV10 single point (8 atoms, 420 k-points): 17 s on 16 vCPUs (AMD EPYC).", "Together these used 19 vCPU-minutes."]}}